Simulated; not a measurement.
{"subject": "Diffusion of one Cr adatom at a B step (with a triangular microfacet) of Ni(111)", "series": ["Adatoms at a B step (with a triangular microfacet) of Ni(111), in which the adatom changes", "Cr adatoms at a B step (with a triangular microfacet) of metals' close-packed faces, in which the substrate's metal changes"], "substrate": "The cell has Ni₉₆ and one adatom, in 10.05 × 11.79 Å at 90°, and is 24.6 Å high. It was cut from the fcc crystal (a = 3.554 Å in RPBE), with close-packed rows along x, and its lowest 48 atoms are held. The slab is the vicinal (3 3 2) face, whose straight steps have no kinks and lie only five or six rows apart. In RPBE the slab's moments of over 0.3 μB are all parallel. The clean slab was relaxed in each semilocal method, also from one random shake, which found nothing lower by over 0.02 eV. No other reconstruction was tried, whatever the real face does.", "method": {"RPBE": "Plane-wave PAW in the DFT code, with a cutoff of 420 eV (the middle of a smooth one), 3 × 3 k-points centred on Γ, Gaussian smearing of 0.15 eV extrapolated to zero, and a dipole correction. Spin is collinear, with a free moment. Each site and saddle is converged to 0.03 eV/Å on DFT's own forces, and each saddle's DFT curvature along its path is negative or nearly zero, unless a doubt says otherwise. Forces had an SCF tolerance of 1e-6 eV an atom, which is looser than the default. Each energy had the default, and the program's search for lower electronic states. In a magnetic slab that search keeps the order of the slab's moments.", "r²SCAN+rVV10": "Converged in the same way at its own lattice constant (-2.5%), with a cutoff of 510 eV. Its points began at RPBE's, and it had no search of its own for other sites or paths.", "search": "The learned potential PET-OMat-S v1.0.0, corrected to this case's 40 RPBE points, proposed the structures. From 17 unlike places it found 6 sites and traced 5 paths between sites, and 3 exchanges with one surface atom, of which DFT followed the lowest if it came within about 0.6 eV of the hops. Every energy here is DFT's, but which sites a saddle joins, and the stability of each point in other directions, rest on that corrected potential.", "left_out": "The energies have no zero-point or thermal part, and no spin–orbit coupling. The cell is neutral, and the surface has no defects but those named."}, "known_errors": ["Against 5 measured barriers along steps, r²SCAN+rVV10's median error is 35% (0.27 eV), and against 10 measured Ehrlich–Schwoebel barriers it is 0.15 eV (120% of their mean size), with 0.68 eV the worst. PBEsol's are 39% and 136%, and RPBE's 30% and 98%. Always guessing the median measured value would err by 18% and 0.05 eV (44%), so both miss our marks. It was noticed afterwards that one measured descent probably counts from a trap at the step's brink. Counted so, r²SCAN+rVV10's median error falls to 0.10 eV (85%), which still misses. Real steps have kinks, at which descent can be easier. On flat faces, mostly of metals, r²SCAN+rVV10's barriers have a median error of 26% against 87 measurements, which misses our mark of 20%.", "Against 26 measured adsorption energies of metal atoms, nearly all on metals, r²SCAN+rVV10's median error is 26% (0.53 eV; always guessing the measured median gives 15%), and it binds too strongly in 21. That misses our mark of 10%.", "A harder search from other starts, begun on another potential, was made for 7 random cases of this sort (1 slower one had not ended, and may do worse). It changed none of 27 barriers by over 0.03 eV, and 1 more had a value in only one of the searches. Rearranged structures are only met by chance, and it met one over 0.1 eV below the usual search's lowest in none of those cases.", "In 4 random cases at steps, one more layer with a finer k-mesh and more vacuum changed barriers by a mean of 0.02 eV (4% of their mean size) and at most 0.05 eV, and adsorption energies by a mean of 0.01 eV (1% or less of their mean size) and at most 0.01 eV. It changed one case's Ehrlich–Schwoebel barriers by more, from +0.09 to -0.06 eV by a hop, and from -0.07 to -0.16 by exchange. Wider terraces weren't tried. "], "meanings": "An adsorption energy is from the clean slab and the free atom, and is negative where the atom binds. The terrace's hop runs along the step, between the first and second rows behind the edge's own. A barrier for descending counts from the lowest site at the brink, or from the terrace's if the brink has none. An Ehrlich–Schwoebel barrier is the descent's saddle less that of the terrace's hop. In an exchange the adatom takes the place of an atom of the edge, and pushes it out to the step's foot. Exchange on the terrace and along the foot isn't covered, though on some (100) faces it is the terrace's easier move.", "energies_eV": {"barrier for hopping on the terrace": {"RPBE": 0.038, "r²SCAN+rVV10": 0.045}, "barrier for hopping along the step's foot": {"RPBE": 0.223, "r²SCAN+rVV10": 0.21}, "barrier for descending by a hop": {"RPBE": 0.574, "r²SCAN+rVV10": 0.599}, "Ehrlich–Schwoebel barrier, by a hop": {"RPBE": 0.567, "r²SCAN+rVV10": 0.612}, "barrier for descending by exchange": {"RPBE": 0.375, "r²SCAN+rVV10": 0.541}, "Ehrlich–Schwoebel barrier, by exchange": {"RPBE": 0.369, "r²SCAN+rVV10": 0.554}, "energy at the step's foot, from the terrace": {"RPBE": -0.579, "r²SCAN+rVV10": -0.635}, "adsorption energy at the step's foot": {"RPBE": -2.91, "r²SCAN+rVV10": -3.294}}, "rates_per_second": {"about": "At 25, 100, 250 and 400 °C, for crossing one copy of that saddle from the site that its barrier counts from, by transition-state theory with no tunnelling or recrossing. Every method takes RPBE's prefactors, which treat the adatom alone, on a held slab, as a quantum harmonic oscillator. The prefactors haven't been checked against measurements, and an error of 0.1 eV in a barrier changes a rate 49-fold at 25 °C and 5.6-fold at 400 °C.", "hopping on the terrace": {"prefactor": "1.5e12, 1.5e12, 1.5e12, 1.5e12 (from vibrations of 2.0, 2.1 and 5.2 THz at the site, and 2.7 and 5.2 THz across the saddle)", "RPBE": "3.5e11, 4.7e11, 6.6e11, 8.0e11", "r²SCAN+rVV10": "2.7e11, 3.8e11, 5.7e11, 7.1e11"}, "hopping along the step's foot": {"prefactor": "1.9e12, 1.9e12, 1.9e12, 1.9e12 (from vibrations of 2.2, 3.9 and 4.7 THz at the site, and 4.1 and 5.1 THz across the saddle)", "RPBE": "3.2e8, 1.8e9, 1.3e10, 4.1e10", "r²SCAN+rVV10": "5.3e8, 2.8e9, 1.8e10, 5.1e10"}, "descending by a hop": {"prefactor": "1.7e12, 1.7e12, 1.7e12, 1.7e12 (from vibrations of 1.7, 2.4 and 5.1 THz at the site, and 2.7 and 4.6 THz across the saddle)", "RPBE": "3.3e2, 3.0e4, 4.9e6, 8.4e7", "r²SCAN+rVV10": "1.3e2, 1.4e4, 2.8e6, 5.5e7"}, "descending by exchange": {"prefactor": "1.5e12, 1.5e12, 1.5e12, 1.5e12 (assumed to be that for hopping on the terrace, so these rates may be tenfold off or more)", "RPBE": "7.0e5, 1.3e7, 3.8e8, 2.4e9", "r²SCAN+rVV10": "1.1e3, 7.6e4, 9.4e6, 1.4e8"}}, "sites_and_saddles_in_RPBE": {"terrace site": {"nearest_neighbours_A": "2 Ni at 2.47, 1 Ni at 2.48", "distance_beyond_the_edge's_row_A": -2.83, "height_over_the_edge's_row_A": 2.05, "most_displaced_atom_of_the_slab": "Ni, by 0.03 Å", "adatom's_Bader_charge_e": 0.56, "adatom's_Hirshfeld_moment_muB_along_the_top_layer's": -4.26, "change_in_the_work_function_eV": -0.65, "atoms_around_the_adatom_A": "Cr 0.00 0.00 0.00; Ni 0.00 -1.10 -2.22; Ni -1.27 1.05 -1.85; Ni 1.28 1.05 -1.84; Ni 0.00 3.12 -1.51; Ni -2.50 -1.08 -2.18; Ni 2.51 -1.08 -2.18"}, "saddle on the terrace": {"energy_over_the_terrace_site_eV": 0.038, "nearest_neighbours_A": "1 Ni at 2.40, 1 Ni at 2.41, 1 Ni at 2.86", "distance_beyond_the_edge's_row_A": -3.21, "height_over_the_edge's_row_A": 2.05, "most_displaced_atom_of_the_slab": "Ni, by 0.07 Å", "adatom's_Bader_charge_e": 0.56, "adatom's_Hirshfeld_moment_muB_along_the_top_layer's": -4.28, "change_in_the_work_function_eV": -0.63, "adatom's_rough_share_of_the_motion_along_the_path": 0.99, "atoms_around_the_adatom_A": "Cr 0.00 0.00 0.00; Ni 0.67 -0.72 -2.19; Ni -0.63 1.46 -1.81; Ni -1.84 -0.69 -2.08; Ni 1.88 1.39 -1.72; Ni -0.60 -2.83 -2.49; Ni -3.13 1.42 -1.75; Ni 0.65 3.52 -1.45; Ni 3.17 -0.70 -2.12; Ni -0.61 0.37 -4.04"}, "site at the brink": {"energy_over_the_terrace_site_eV": 0.032, "nearest_neighbours_A": "2 Ni at 2.45, 1 Ni at 2.55", "distance_beyond_the_edge's_row_A": -1.56, "height_over_the_edge's_row_A": 2.03, "most_displaced_atom_of_the_slab": "Ni, by 0.05 Å", "adatom's_Bader_charge_e": 0.54, "adatom's_Hirshfeld_moment_muB_along_the_top_layer's": -4.27, "change_in_the_work_function_eV": -0.64, "atoms_around_the_adatom_A": "Cr 0.00 0.00 0.00; Ni -1.29 -0.22 -2.07; Ni 1.29 -0.22 -2.07; Ni 0.00 1.89 -1.72; Ni 0.00 -2.32 -2.38; Ni -2.50 1.88 -1.71; Ni 2.51 1.88 -1.71; Ni 0.00 0.91 -3.94; Ni -2.51 -2.34 -2.40; Ni 2.52 -2.34 -2.40"}, "saddle of the descent by a hop": {"energy_over_the_terrace_site_eV": 0.605, "nearest_neighbours_A": "2 Ni at 2.42", "distance_beyond_the_edge's_row_A": 1.05, "height_over_the_edge's_row_A": 1.76, "most_displaced_atom_of_the_slab": "Ni, by 0.03 Å", "adatom's_Bader_charge_e": 0.46, "adatom's_Hirshfeld_moment_muB_along_the_top_layer's": -4.54, "change_in_the_work_function_eV": -0.61, "adatom's_rough_share_of_the_motion_along_the_path": 0.96, "atoms_around_the_adatom_A": "Cr 0.00 0.00 0.00; Ni -1.29 -0.72 -1.92; Ni 1.29 -0.72 -1.92; Ni 0.00 -2.80 -2.22; Ni 0.00 0.46 -3.66; Ni -3.77 -0.72 -1.91; Ni 3.77 -0.72 -1.91"}, "saddle of the descent by exchange": {"energy_over_the_terrace_site_eV": 0.407, "nearest_neighbours_A": "1 Ni at 2.35, 2 Ni at 2.45", "distance_beyond_the_edge's_row_A": -0.79, "height_over_the_edge's_row_A": 1.62, "most_displaced_atom_of_the_slab": "Ni, by 0.83 Å", "adatom's_Bader_charge_e": 0.54, "adatom's_Hirshfeld_moment_muB_along_the_top_layer's": -3.96, "change_in_the_work_function_eV": -0.4, "adatom's_rough_share_of_the_motion_along_the_path": 0.24, "atoms_around_the_adatom_A": "Cr 0.00 0.00 0.00; Ni 0.00 1.89 -1.40; Ni -1.29 -1.10 -1.77; Ni 1.29 -1.10 -1.77; Ni -2.38 1.05 -1.43; Ni 2.38 1.05 -1.43; Ni 0.00 0.11 -3.53; Ni 0.00 -3.18 -2.13"}, "site at the step's foot": {"energy_over_the_terrace_site_eV": -0.579, "nearest_neighbours_A": "1 Ni at 2.51, 2 Ni at 2.52, 2 Ni at 2.60", "distance_beyond_the_edge's_row_A": 2.29, "height_over_the_edge's_row_A": 0.08, "most_displaced_atom_of_the_slab": "Ni, by 0.05 Å", "adatom's_Bader_charge_e": 0.61, "adatom's_Hirshfeld_moment_muB_along_the_top_layer's": -3.96, "change_in_the_work_function_eV": -0.23, "atoms_around_the_adatom_A": "Cr 0.00 0.00 0.00; Ni 0.00 -1.08 -2.26; Ni -1.27 1.08 -1.89; Ni 1.27 1.08 -1.89; Ni -1.24 -2.24 -0.45; Ni 1.25 -2.24 -0.45; Ni -2.51 -1.05 -2.20; Ni 2.52 -1.05 -2.20; Ni 0.00 3.18 -1.49"}, "saddle along the step's foot": {"energy_over_the_terrace_site_eV": -0.356, "nearest_neighbours_A": "1 Ni at 2.33, 1 Ni at 2.38, 2 Ni at 2.72", "distance_beyond_the_edge's_row_A": 2.26, "height_over_the_edge's_row_A": 0.08, "most_displaced_atom_of_the_slab": "Ni, by 0.15 Å", "adatom's_Bader_charge_e": 0.63, "adatom's_Hirshfeld_moment_muB_along_the_top_layer's": -3.97, "change_in_the_work_function_eV": -0.24, "adatom's_rough_share_of_the_motion_along_the_path": 0.97, "atoms_around_the_adatom_A": "Cr 0.00 0.00 0.00; Ni 0.00 1.18 -2.01; Ni 0.00 -2.34 -0.44; Ni 1.24 -1.02 -2.20; Ni -1.25 -1.02 -2.19; Ni 2.50 1.10 -1.85; Ni -2.50 1.10 -1.85; Ni 2.48 -2.20 -0.44; Ni -2.49 -2.20 -0.44; Ni 1.26 3.23 -1.51; Ni -1.27 3.23 -1.51; Ni 0.00 0.00 -4.17; Ni 0.00 -3.23 -2.67"}}, "clean_surface": {"work_function_eV": {"RPBE": 4.65, "r²SCAN+rVV10": 4.72}, "largest_Hirshfeld_moment_of_an_atom_muB": {"RPBE": 0.78, "r²SCAN+rVV10": 0.9}}, "free_atom": {"moment_muB": {"RPBE": 6.0, "r²SCAN+rVV10": 6.0}}, "run_times": ["r²SCAN+rVV10 relaxation of a bulk metal in the DFT code (1 atoms): 9 s on 8 vCPUs (AMD EPYC).", "r²SCAN+rVV10 relaxation of a clean slab (96 atoms): 1,199 s on 16 vCPUs (AMD EPYC).", "RPBE relaxation of a bulk metal in the DFT code (1 atoms): 8 s on 8 vCPUs (AMD EPYC).", "RPBE relaxation of a clean slab, 2 runs (96 atoms): 97 to 498 s each on 16 vCPUs (AMD EPYC).", "search for sites and paths on the learned potential PET-OMat-S v1.0.0 (97 atoms): 225 s on 8 vCPUs (AMD EPYC).", "RPBE single points that steer the search in the DFT code, 9 runs (97 atoms): 17 to 47 s each on one H100.", "search for sites and paths on the learned potential PET-OMat-S v1.0.0, corrected to the DFT points so far, 5 runs (97 atoms): 117 to 226 s each on 8 vCPUs (AMD EPYC, Intel Xeon).", "RPBE points that settle a minimum, and its search for lower states, in the DFT code, 5 runs (97 atoms): 37 to 63 s each on one H100.", "RPBE points that settle a saddle, and its search for lower states, in the DFT code, 4 runs (97 atoms): 48 to 58 s each on one H100.", "RPBE single point of a clean slab, with the search for lower states, in the DFT code (96 atoms): 333 s on 16 vCPUs (AMD EPYC).", "RPBE states of a free atom in the DFT code (1 atoms): 10 s on 8 vCPUs (AMD EPYC).", "RPBE single points for the adatom's vibrations in the DFT code, 6 runs (97 atoms): 39 to 53 s each on one H100.", "r²SCAN+rVV10 single point of a clean slab, with the search for lower states, in the DFT code (96 atoms): 935 s on 16 vCPUs (AMD EPYC).", "r²SCAN+rVV10 states of a free atom in the DFT code (1 atoms): 31 s on 8 vCPUs (AMD EPYC).", "r²SCAN+rVV10 points that settle a minimum, and its search for lower states, in the DFT code, 4 runs (97 atoms): 65 to 97 s each on one H100.", "r²SCAN+rVV10 points that settle a saddle, and its search for lower states, in the DFT code, 4 runs (97 atoms): 81 to 95 s each on one H100."]}